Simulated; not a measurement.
{"formula": "V3O5F", "space_group": "Pc", "property": "band gap and magnetic moments under pressure", "method": {"name": "r²SCAN+U (U = 1 eV on V), from cells of slightly less and more volume with the shape and atoms relaxed, at 0 K", "program": "dft", "known_error": "In our tests of r²SCAN on nine mostly stiff crystals without moments, the gap's dE/d ln V was on average 1.0 eV from the measured one and its dE/dP 7 meV per GPa, though a soft crystal's error per GPa can be many times that, and those tests say nothing of a magnet's slopes."}, "notes": ["The remaining notes are on the crystal's structure and ground state.", "In our tests on oxides, the gap in r²SCAN with a U missed measured ones by 0.5 eV on average, and was about as often too wide as too narrow.", "r²SCAN+U can choose the wrong magnetic order, or give one to a crystal that really has none."], "structure": {"cell": {"a": 4.497, "b": 4.499, "c": 10.104, "beta": 116.05}, "sites": [["V", "2a", 0, 0.2136, 0], ["V", "2a", 0.2883, 0.2563, 0.3237], ["V", "2a", 0.6469, 0.2429, 0.6813], ["O", "2a", 0.2666, 0.0602, 0.4999], ["O", "2a", 0.3225, 0.4492, 0.1597], ["O", "2a", 0.6016, 0.058, 0.8364], ["O", "2a", 0.9147, 0.0395, 0.1591], ["O", "2a", 0.9889, 0.4463, 0.8376], ["F", "2a", 0.6668, 0.4608, 0.5023]], "relaxed_in": "r²SCAN+U (U = 1 eV on V)", "starting_structure": "a calculated one from the Materials Project"}, "values": {"gap_slope_with_pressure_meV_per_GPa": -10.1, "gap_slope_with_log_volume_eV": 2.09, "least_direct_gap_slope_with_log_volume_eV": 2.26, "log_moment_slope_with_log_volume": 0.33, "hydrostatic_bulk_modulus_GPa": 207}, "ground_state": {"method": "r²SCAN+U", "program": "dft", "energy_above_hull_meV_per_atom": 0, "band_gap_eV": 0.56, "magnetic_order": "ferromagnetic"}, "notes_on_the_results": {"notes": ["With 2% less and more volume (steps of 0.02 in ln V), and the shape and atoms relaxed, in the same magnetic order, the pressure changes by +4.36 and −3.91 GPa, which is a bulk modulus of 207 GPa. Each 1% of volume changes a by 0.38%, b by 0.37% and c by 0.27%, and the angles too.", "The r²SCAN+U gap changes by −40 meV when squeezed and by +43 meV when stretched, so dE/d ln V is 2.09 eV and dE/dP is −10.1 meV per GPa.", "The least direct gap changes by −44 meV when squeezed and by +46 meV when stretched, so its dE/d ln V is 2.26 eV and its dE/dP is −10.9 meV per GPa.", "The integral of the spin density's size, which is 0.52 μB per atom, changes by −0.65% when squeezed and by +0.68% when stretched, so d ln m/d ln V is 0.33. The net moment doesn't change."]}, "run_times": {"this_property": ["r²SCAN+U relaxation in a fixed cell, 7 runs (18 atoms, 196 k-points, spin-polarised): from 23 s (1 step) to 1.9 min (7 steps) on 16 vCPUs (AMD EPYC), summing to 9.4 min.", "r²SCAN+U single point with band energies, 3 runs (18 atoms, 196 k-points, bands at 61 k-points, spin-polarised): 32 to 46 s each on 16 vCPUs (AMD EPYC), summing to 1.9 min.", "Together these used 3.0 vCPU-hours."]}}